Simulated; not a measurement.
{"formula": "NaGaWO5", "space_group": "C2/c", "property": "electric field gradients and quadrupole couplings", "method": {"name": "r²SCAN", "program": "dft", "known_error": "In our tests on 74 crystals, 83 quadrupole couplings of various elements lay typically 10% from the measured ones, and within 25% four times in five, though small ones can be far off."}, "notes": ["The gradients are for atoms at rest. Vzz is the tensor's principal value of largest size. A coupling is the size of eQVzz/h, for the isotope's tabulated quadrupole moment Q (Stone, IAEA, INDC(NDS)-0833, 2021). A site's number counts its element's sites in the structure's order.", "Spin–orbit coupling is left out, which can move the gradients at and beside W. In our tests it moved some heavy elements' by next to nothing, and Bi's in Bi₂Se₃ by over half.", "We haven't compared a gradient at W with measurement, so the known error doesn't cover it.", "The remaining notes are on the crystal's structure and ground state.", "The gap in r²SCAN is typically 20 to 30% too narrow, by our tests."], "caution": "Some of these results are doubtful; see the notes after them.", "values": {"sites": {"Na": {"Vzz_1e21_V_per_m2": 1.17, "asymmetry": 0.14, "isotope": "23Na", "quadrupole_coupling_size_MHz": 2.94, "highest_NQR_line_MHz": 1.48}, "Ga": {"Vzz_1e21_V_per_m2": -1.98, "asymmetry": 0.85, "Vzz_axis": "along b", "isotope": "69Ga", "quadrupole_coupling_size_MHz": 8.19, "highest_NQR_line_MHz": 4.56}, "W": {"Vzz_1e21_V_per_m2": 13.5, "asymmetry": 0.82}, "O1": {"Vzz_1e21_V_per_m2": 3.94, "asymmetry": 0.45, "isotope": "17O", "quadrupole_coupling_size_MHz": 2.44, "highest_NQR_line_MHz": 0.706}, "O2": {"Vzz_1e21_V_per_m2": 5.85, "asymmetry": 0.27, "isotope": "17O", "quadrupole_coupling_size_MHz": 3.62, "highest_NQR_line_MHz": 1.07}, "O3": {"Vzz_1e21_V_per_m2": 5.61, "asymmetry": 0.11, "isotope": "17O", "quadrupole_coupling_size_MHz": 3.47, "highest_NQR_line_MHz": 1.04}}}, "structure": {"cell": {"a": 6.8, "b": 8.988, "c": 7.375, "beta": 114.93}, "sites": [["Na", "4e", 0, 0.3269, 0.25], ["Ga", "4e", 0, 0.6867, 0.25], ["W", "4a", 0, 0, 0], ["O", "4e", 0, 0.06, 0.25], ["O", "8f", 0.0975, 0.1953, 0.6031], ["O", "8f", 0.2078, 0.4408, 0.9133]], "relaxed_in": "r²SCAN", "starting_structure": "a calculated one from the Alexandria database"}, "ground_state": {"method": "r²SCAN", "program": "dft", "energy_above_hull_meV_per_atom": 36, "magnetic_order": "none"}, "notes_on_the_results": {"notes": ["By Löwdin's projections, Ga's p orbital along the axis of Vzz holds 0.44 electrons, and the two across it 0.42 each on average. These counts move charge from anions to cations, so they compare only between sites with like neighbours, and to about 0.03 electron. In our tests an imbalance of under 0.2 electron followed the gradient poorly.", "Where the asymmetry is near 1, Vzz's sign and axis say little."]}, "run_times": {"this_property": ["r²SCAN single point with electric field gradients (16 atoms, 192 k-points): 12 s on 16 vCPUs (Intel Xeon).", "r²SCAN single point (16 atoms, 192 k-points): 13 s on 16 vCPUs (Intel Xeon).", "Together these used 6.7 vCPU-minutes."]}}